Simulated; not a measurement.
{"formula": "LaOs2", "space_group": "P6_3/mmc", "property": "relaxed structure and ground state", "method": {"name": "LDA", "program": "dft", "in_general": "The crystal is relaxed with density functional theory in a plane-wave PAW code, using LDA, the local density approximation, with spin. DFT starts from a learned potential's guess (PET-MAD or PET-OMat) where that lies near the starting structure, and from the starting structure too where the guess goes far. A few collinear magnetic orders are tried wherever a moment survives, and the relaxation keeps the starting symmetry unless such an order lowers it. All this is at 0 K, for perfectly ordered crystals, without zero-point energy, spin–orbit coupling, a Hubbard U or long-range dispersion forces.", "caveats": ["Its PAW files were made for PBE, and in tests two programs' LDA formation energies typically differed by 0.01 eV per atom, and by 0.02 in oxides."]}, "values": {"volume_Å3_per_atom": 18.34, "density_g_per_cm3": 15.68, "formation_energy_eV_per_atom": -0.02, "band_gap_eV": 0.0, "magnetic_order": "none"}, "structure": {"cell": {"a": 5.282, "c": 9.106}, "sites": [["La", "4f", "1/3", "2/3", 0.0644], ["Os", "2a", 0, 0, 0], ["Os", "6h", 0.8311, 0.6622, 0.25]], "relaxed_in": "LDA", "starting_structure": "a calculated one from the Materials Project", "before_relaxation": {"space_group": "P6_3/mmc", "cell": {"a": 5.346, "c": 9.327}, "sites": [["La", "4f", "1/3", "2/3", 0.0651], ["Os", "2a", 0, 0, 0], ["Os", "6h", 0.8308, 0.6616, 0.25]]}}, "notes_on_the_results": {"notes": ["Relaxed LaOs₂: space group P6_3/mmc, 12 atoms in the primitive cell, 18.34 Å³ per atom, 15.68 g/cm³", "Neighbours: La has 12 Os (3 at 3.11, 6 at 3.14 and 3 at 3.23 Å) and 4 La (3 at 3.27 and 1 at 3.38 Å). Os1 has 6 Os at 2.75 Å and 6 La at 3.11 Å [icosahedron]. Os2 has 6 Os (2 at 2.61, 2 at 2.68 and 2 at 2.75 Å) and 6 La (4 at 3.14 and 2 at 3.23 Å) [icosahedron].", "Formation energy: −0.020 eV per atom, from double hcp La (space group P6_3/mmc) and hcp Os (space group P6_3/mmc).", "Magnetism: no moments. No lower state came from starting with parallel or opposed spins.", "Band gap (LDA): none, so it is a metal. The density of states at the Fermi level, averaged over about 0.1 eV, is 1.02 per eV per atom."]}, "run_times": {"this_calculation": ["LDA single point, 10 runs (12 atoms): from 9 s (196 k-points, light settings) to 32 s (600 k-points) on 4 vCPUs, summing to 3.5 min.", "LDA single point (12 atoms, 196 k-points, spin-polarised, light settings): 16 s on 16 vCPUs (AMD EPYC).", "LDA relaxation (12 atoms, 245 k-points, 8 steps): 37 s on 4 vCPUs (Intel Xeon).", "LDA single point with band energies (12 atoms, 320 k-points, bands at 112 k-points): 46 s on 4 vCPUs (Intel Xeon).", "Together these used 24 vCPU-minutes."]}}